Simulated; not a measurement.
{"formula": "BaPdRuO6", "space_group": "P312", "property": "Mössbauer parameters", "of": {"nucleus": "99Ru"}, "method": {"name": "r²SCAN", "program": "dft", "known_error": "In our tests its isomer shifts missed 11 measured ones by 0.06 mm/s on average, of a range of 1.9."}, "notes": ["The parameters are for atoms at rest. Velocities are for the γ ray of 89.4 keV. The coupling is eQVzz, for the excited level's tabulated quadrupole moment Q of +231 mb (Stone, IAEA, INDC(NDS)-0833, 2021).", "The hyperfine field rests on the calculated magnetic order, leaves out its orbital and dipolar parts, which can be as large, and isn't given as a value. In our tests on two oxides, with parallel spins, it was 0.9 and 2.9 times the measured one.", "The isomer shift is against Ru metal, from the density at the nucleus by a straight line that is fitted to the measured shifts of 11 sites. Four of those are complex ions, which we calculated in salts of our own choice. We haven't compared this nucleus's calculated couplings with measured ones.", "The gradients are those of the magnetic state, whose order, uneven filling of the orbitals or slight distortion can give a site a gradient or an asymmetry that the structure's symmetry forbids.", "The gradient at Ru depends on how its open d shell is filled, which spin–orbit coupling, left out here, can change. In our tests on four salts of Fe with nearly degenerate d orbitals, the splittings were mostly 1.6 to 3 times too large.", "The remaining notes are on the crystal's structure and ground state.", "Without a U, r²SCAN can turn an insulating oxide or halide with moments into a metal.", "r²SCAN can give a metal moments that are too large, or that the real one lacks, and can choose the wrong order."], "caution": "The crystal's structure or ground state is in some doubt; see the notes after the results.", "structure": {"cell": {"a": 5.226, "c": 5.678}, "sites": [["Ba", "1a", 0, 0, 0], ["Pd", "1d", "1/3", "2/3", 0.5], ["Ru", "1f", "2/3", "1/3", 0.5], ["O", "6l", 0.3882, 0.0092, 0.6896]], "relaxed_in": "r²SCAN", "starting_structure": "a calculated one from the Alexandria database"}, "values": {"sites": {"Ru": {"isomer_shift_mm_per_s": 0.26, "quadrupole_coupling_mm_per_s": 0.47, "Vzz_1e21_V_per_m2": 6.12, "asymmetry": 0.76, "Vzz_axis": "at 41° to its shortest bond (to O)", "contact_hyperfine_field_T": null}}}, "ground_state": {"method": "r²SCAN", "program": "dft", "energy_above_hull_meV_per_atom": 43, "magnetic_order": "ferromagnetic"}, "notes_on_the_results": {"notes": ["At Ru the calculation gives a contact hyperfine field of −33.3 T, counted as positive along the crystal's net spin moment.", "By Löwdin's projections, Ru's d orbitals hold 5.92 electrons, and dxy + dx²−y² − (dxz + dyz)/2 − dz² is +0.17, with z along the axis of Vzz. These counts move charge from anions to cations, so they compare only between sites with like neighbours, and to about 0.03 electron. A positive imbalance makes Vzz more positive, but uneven p orbitals, which aren't counted, often outweigh it.", "The remaining notes are on the crystal's structure and ground state.", "A distortion to a lower symmetry strains the crystal by up to 1.0% and shifts atoms by up to 0.03 Å, which is averaged out in the structure that is given.", "The ground state leaves out spin–orbit coupling, which is strong on Ru, and can change or remove the moments, and with them the order and any gap."]}, "run_times": {"this_property": ["r²SCAN single point with electric field gradients, 2 runs (9 atoms, spin-polarised): 1.9 min (1,440 k-points) and 6.5 min (3,168 k-points) on 16 vCPUs.", "r²SCAN single point (9 atoms, 672 k-points, spin-polarised): 52 s on 16 vCPUs (AMD EPYC).", "Together these used 2.4 vCPU-hours."]}}